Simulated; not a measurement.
{"formula": "C12H22O4Pb", "space_group": "P-1", "property": "relaxed structure and formation energy", "method": {"name": "r²SCAN+rVV10", "program": "dft", "known_error": "On molecular and organic crystals with hydrogen in our tests, none with a Hubbard U, it put 14 formation energies 0.1 eV per atom below their measured enthalpies, and made volumes 5% too small, on average. Its competing phases and elements may have used any of our builds. Put on one zero, their energies agreed within 0.13 meV per atom in nine of ten, but about one magnetic run in fifty ended in another state."}, "notes": ["The values with spin–orbit coupling rest on a further run, with no atom moved. All the others leave it out.", "The hull is built from a list of measured and predicted phases of these elements, in the same method. Most of those were relaxed by a learned potential and then loosely by DFT, which in a few left the potential's cell as it was.", "Without spin–orbit coupling, which lowers free atoms of Tl, Pb, Bi and Po, the cohesive energy is too high.", "The formation energy leaves out zero-point energy, which matters with so much hydrogen.", "An organic compound can lie far above the hull and still keep, since its bonds change only over high barriers.", "The groups are judged by their atoms' distances, and leave out bonds to metals.", "A label such as H1 counts that element's sites, in the structure's order.", "The formation energy is relative to fcc Pb, H₂ molecules, graphite and O₂ molecules.", "Our list of phases has no other structure of this formula, so none was compared.", "The gap in r²SCAN+rVV10 is typically 20 to 30% too narrow, by our tests.", "With spin–orbit coupling a gap in r²SCAN+rVV10 is usually too narrow, so it needn't be nearer the real one than the gap without."], "caution": "Some of these results are doubtful; see the notes after them.", "structure": {"cell": {"a": 4.591, "b": 7.131, "c": 20.38, "alpha": 93.45, "beta": 85.18, "gamma": 90.31}, "sites": [["Pb", "2i", 0.2206, 0.2479, 0.4647], ["H", "2i", 0.0497, 0.0633, 0.2256], ["H", "2i", 0.031, 0.1933, 0.9926], ["H", "2i", 0.1108, 0.0496, 0.099], ["H", "2i", 0.1269, 0.8091, 0.301], ["H", "2i", 0.1872, 0.2919, 0.2261], ["H", "2i", 0.1868, 0.6291, 0.9638], ["H", "2i", 0.1576, 0.7794, 0.1744], ["H", "2i", 0.2302, 0.6105, 0.8371], ["H", "2i", 0.2342, 0.2825, 0.0999], ["H", "2i", 0.2808, 0.5884, 0.7123], ["H", "2i", 0.2474, 0.5744, 0.2993], ["H", "2i", 0.2422, 0.3463, 0.8908], ["H", "2i", 0.2936, 0.5507, 0.1742], ["H", "2i", 0.3074, 0.8645, 0.9659], ["H", "2i", 0.3613, 0.8411, 0.8387], ["H", "2i", 0.2844, 0.3285, 0.7652], ["H", "2i", 0.423, 0.8132, 0.7127], ["H", "2i", 0.3376, 0.332, 0.637], ["H", "2i", 0.4436, 0.6842, 0.0666], ["H", "2i", 0.3947, 0.121, 0.8929], ["H", "2i", 0.4306, 0.0905, 0.6392], ["H", "2i", 0.4223, 0.1, 0.7645], ["C", "2i", 0.0365, 0.1957, 0.0994], ["C", "2i", 0.0156, 0.7893, 0.7749], ["C", "2i", 0.0866, 0.764, 0.6494], ["C", "2i", 0.1142, 0.7748, 0.9629], ["C", "2i", 0.1601, 0.7575, 0.8378], ["C", "2i", 0.2161, 0.7364, 0.7135], ["C", "2i", 0.2774, 0.7486, 0.4224], ["C", "2i", 0.3221, 0.7206, 0.2991], ["C", "2i", 0.3602, 0.6985, 0.1737], ["C", "2i", 0.4816, 0.7669, 0.3611], ["C", "2i", 0.4486, 0.2697, 0.8894], ["C", "2i", 0.5121, 0.752, 0.2358], ["O", "2i", 0.1721, 0.5902, 0.4348], ["O", "2i", 0.1703, 0.173, 0.3495], ["O", "2i", 0.2107, 0.8934, 0.4602], ["O", "2i", 0.2326, 0.7202, 0.5948]], "relaxed_in": "r²SCAN+rVV10", "before_relaxation": {"source": "a measured one from the Crystallography Open Database", "space_group": "P-1", "cell": {"a": 4.839, "b": 7.308, "c": 20.673, "alpha": 88.03, "beta": 84.32, "gamma": 88.84}, "sites": [["Pb", "2i", 0.2035, 0.2518, 0.463], ["H", "2i", 0.007, 0.1305, 0.2282], ["H", "2i", 0.0212, 0.273, 0.9995], ["H", "2i", 0.0534, 0.1331, 0.1054], ["H", "2i", 0.1424, 0.8312, 0.307], ["H", "2i", 0.1532, 0.324, 0.2262], ["H", "2i", 0.1593, 0.5406, 0.961], ["H", "2i", 0.1752, 0.8244, 0.1816], ["H", "2i", 0.1908, 0.5555, 0.8352], ["H", "2i", 0.196, 0.3278, 0.1023], ["H", "2i", 0.2451, 0.5602, 0.7137], ["H", "2i", 0.2494, 0.6298, 0.3045], ["H", "2i", 0.2713, 0.2541, 0.8843], ["H", "2i", 0.3112, 0.6313, 0.1805], ["H", "2i", 0.3121, 0.7607, 0.9575], ["H", "2i", 0.3382, 0.7486, 0.8331], ["H", "2i", 0.3401, 0.2599, 0.7584], ["H", "2i", 0.3778, 0.7577, 0.7093], ["H", "2i", 0.3896, 0.296, 0.6336], ["H", "2i", 0.4227, 0.7846, 0.0756], ["H", "2i", 0.4366, 0.0343, 0.8833], ["H", "2i", 0.4598, 0.0869, 0.6373], ["H", "2i", 0.4654, 0.0637, 0.759], ["C", "2i", 0.0193, 0.2635, 0.1038], ["C", "2i", 0.0252, 0.7387, 0.7728], ["C", "2i", 0.0692, 0.7295, 0.6486], ["C", "2i", 0.1174, 0.6877, 0.9583], ["C", "2i", 0.1602, 0.6863, 0.8343], ["C", "2i", 0.2042, 0.6895, 0.7112], ["C", "2i", 0.259, 0.7646, 0.4257], ["C", "2i", 0.307, 0.7575, 0.3048], ["C", "2i", 0.3503, 0.762, 0.1804], ["C", "2i", 0.461, 0.79, 0.365], ["C", "2i", 0.4706, 0.1813, 0.8825], ["C", "2i", 0.489, 0.8065, 0.242], ["O", "2i", 0.1725, 0.6089, 0.4438], ["O", "2i", 0.1744, 0.2309, 0.3477], ["O", "2i", 0.1778, 0.9039, 0.4572], ["O", "2i", 0.2092, 0.7164, 0.5958]]}}, "values": {"formation_energy_eV_per_atom": -0.39, "energy_above_hull_meV_per_atom": 56, "cohesive_energy_eV_per_atom": 4.45, "band_gap_eV": 4.62, "gap_is_direct": false, "least_direct_gap_eV": 4.76, "density_g_per_cm3": 2.19, "volume_Å3_per_atom": 8.51, "magnetic_order": "none", "formation_energy_with_spin_orbit_eV_per_atom": -0.382, "band_gap_with_spin_orbit_eV": 4.35, "least_direct_gap_with_spin_orbit_eV": 4.39, "covalent_groups_of_non_metals_per_formula_unit": {"C6H11O2": 2}, "dimensions_of_bonding": 2, "is_polar": false, "nearest_neighbours_Å": {"H–C": 1.09, "C–O": 1.26, "Pb–O": 2.41}, "neighbours": {"Pb": "7 O at 2.41 to 2.81 Å [1 more O at 3.33 Å]", "H1, H2, H3, H4, H5, H6, H7, H8, H9, H10, H11, H12, H13, H14, H15, H16, H17, H18, H19, H20, H21 and H22": "1 C at 1.09 to 1.10 Å", "C1, C2, C5, C6, C8, C9, C10 and C12": "2 H at 1.09 to 1.10 Å (104 to 109° apart) and 2 C at 1.50 to 1.53 Å (C–C–C 111 to 115°)", "C3 and C7": "2 O at 1.26 to 1.27 Å (121° apart) and 1 C at 1.50 to 1.51 Å", "C4 and C11": "3 H at 1.09 Å and 1 C at 1.52 Å", "O1, O3 and O4": "1 C at 1.26 to 1.27 Å and 2 Pb at 2.51 to 2.81 Å", "O2": "1 C at 1.26 Å and 1 Pb at 2.41 Å (C–O–Pb 95°)"}, "shortest_distances_of_other_pairs_Å": {"Pb–C": 2.81}, "lowest_mixture_of_other_formulas": [{"formula": "CH4", "space_group": "I-43m", "share_of_atoms": 0.598, "formation_energy_eV_per_atom": -0.258, "structure_is_from": "the Materials Project"}, {"formula": "C", "share_of_atoms": 0.171}, {"formula": "Pb3(CO3)2(OH)2", "space_group": "C2", "share_of_atoms": 0.128, "formation_energy_eV_per_atom": -1.428, "structure_is_from": "our own calculations"}, {"formula": "H2O", "space_group": "R-3", "share_of_atoms": 0.103, "formation_energy_eV_per_atom": -1.067, "structure_is_from": "the Materials Project"}], "energy_above_that_mixture_meV_per_atom": 56}, "measured": ["Measured at 100 K: a = 4.740 Å, b = 7.192 Å, c = 20.573 Å, α = 93.02°, β = 84.79° and γ = 90.82° (Journal of Materials Chemistry C, 2014; COD 7233906). The relaxed volume is 4.8% smaller. In the measured cell, the relaxed fractional coordinates put every atom but H within 0.13 Å of its measured place, and every H within 0.25 Å. A measured place of H is often rough, above all where it was found with X-rays, which hardly see H and put it too near the atom that it is bonded to.", "The calculation began from the structure of COD 7233909 (Journal of Materials Chemistry C, 2014, doi:10.1039/C4TC01645A)."], "notes_on_the_results": {"notes": ["DFT reaches this structure both by itself and after a learned potential has taken the relaxation's first steps. No distortion of lower symmetry was looked for, except any that an order of spins or orbitals brings, so the crystal may be unstable against one.", "The crystal's relaxation moved far from the starting structure.", "Its volume ends 9% smaller than in the measured structure from which it began. The calculation leaves out thermal and zero-point expansion.", "Through its 7 O, Pb shares edges with 2 Pb, and corners with 2 Pb. That count leaves out C.", "The strongest bonds, judged by their lengths, form layers, and the shortest contact between those is H–H at 2.50 Å. Between atoms other than H it is C–C at 3.59 Å.", "No moments survive from a start with parallel spins.", "The band gap is indirect, from a point near k = (0.31, −0.5, 0.5) to the zone-boundary point k = (0, 0, 0.5). The least direct gap lies at the zone-boundary point k = (0, 0.5, 0). Here k is in the reciprocal axes of the conventional cell."]}, "run_times": {"relaxation_and_ground_state": ["The learned potential PET-MAD, first guess at the structure, which DFT may not use (78 atoms): 71 s on 4 vCPUs (AMD EPYC).", "r²SCAN+rVV10 single point, 3 runs (78 atoms): from 8 s (12 k-points) to 19 s (18 k-points, spin-polarised) on 16 vCPUs (AMD EPYC), summing to 40 s.", "r²SCAN+rVV10 relaxation, 5 runs (78 atoms): from 13 s (18 k-points, 2 steps) to 39 s (18 k-points, 11 steps) on 16 vCPUs (AMD EPYC), summing to 1.9 min.", "r²SCAN+rVV10 single point with band energies, 2 runs (78 atoms, 18 k-points): 27 s (bands at 65 k-points) and 28 s (bands at 43 k-points) on 16 vCPUs (AMD EPYC).", "r²SCAN+rVV10+SOC single point with band energies, 2 runs (78 atoms, 12 k-points): 29 s (with a search for the band edges over many further k-points) and 36 s (bands at 14 k-points) on 16 vCPUs (AMD EPYC).", "Together these used 78 vCPU-minutes."]}}